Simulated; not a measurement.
{"formula": "NaSr3SbO6", "space_group": "R-3c", "property": "effective masses", "method": {"name": "r²SCAN without spin–orbit coupling or phonons, as the bare bands' conductivity masses, averaged over each edge's carriers at 300 K", "program": "The DFT code and BoltzTraP2 26.3.1", "known_error": "In our tests against HSE06 with spin–orbit coupling, r²SCAN's mean masses were 8% off for the electrons of 12 semiconductors and 13% off for the holes of nine, which were mostly too light."}, "notes": ["A carrier's mass is the harmonic mean over directions.", "The distance to the next band is the least at one k-point, among the states within 0.1 eV of the edge.", "Coordinates of k are in the reciprocal axes of the conventional cell.", "The remaining notes are on the crystal's structure and ground state.", "The gap in r²SCAN is typically 20 to 30% too narrow, by our tests."], "values": {"electron_mass_mₑ": 0.42, "electron_masses_by_direction_mₑ": {"in the ab plane": 0.43, "along c": 0.4}, "electron_density_of_states_mass_mₑ": 0.41, "effective_density_of_conduction_states_at_300_K_per_cm3": 6.6e+18, "conduction_bottom_at": "Γ", "distance_to_the_next_conduction_band_eV": 1.51, "hole_mass_mₑ": 3.0, "hole_masses_by_direction_mₑ": {"in the ab plane": 3.3, "along c": 2.5}, "hole_density_of_states_mass_mₑ": 5.8, "effective_density_of_valence_states_at_300_K_per_cm3": 3.5e+20, "valence_top_at": "zone-boundary point k = (0.5, 0.5, 0)", "distance_to_the_next_valence_band_eV": 0.0}, "structure": {"cell": {"a": 9.777, "c": 11.587}, "sites": [["Na", "6a", 0, 0, 0.25], ["Sr", "18e", 0.3511, 0, 0.25], ["Sb", "6b", 0, 0, 0], ["O", "36f", 0.0249, 0.179, 0.4002]], "relaxed_in": "r²SCAN", "starting_structure": "a calculated one from the Materials Project"}, "ground_state": {"method": "r²SCAN", "program": "dft", "energy_above_hull_meV_per_atom": 0, "magnetic_order": "none"}, "run_times": {"this_property": ["r²SCAN single point with band energies, 5 runs (22 atoms, 32 k-points): from 8 s (bands at 28 k-points) to 34 s (bands at 320 k-points) on 16 vCPUs (AMD EPYC), summing to 1.9 min.", "r²SCAN single point with band energies (22 atoms, 32 k-points, bands at 12 k-points): 15 s on 4 vCPUs (AMD EPYC).", "BoltzTraP2, band interpolation and Boltzmann transport (22 atoms, 7 bands, 402 irreducible k-points): 13 s on 4 vCPUs (AMD EPYC).", "Together these used 33 vCPU-minutes."]}}